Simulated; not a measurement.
{"material": "amorphous Ge₀.₈Ga₀.₂O₁.₉ on GaN", "family": "amorphous insulators on GaN and silicon carbide", "design": {"channel": "GaN", "host": "Ge", "guest": "Ga", "share": 0.2, "nitrogen": 0}, "what": "one periodic stack of amorphous Ge₀.₈Ga₀.₂O₁.₉ and GaN(0001), with two interfaces", "formula": "Ga128Ge32H18N120O85", "method": "Quenched from the melt with the learned potential PET-MAD, and partly relaxed in r²SCAN with the channel's inner planes held. The barriers use this stack's line-up, HSE06 edges for the channel, and dielectric-dependent PBE0 edges for the vibrating glass. The channel is two mirrored halves, whose backs are capped with hydrogen and face each other across a gap.", "check_against_measurements": {"summary": "Barriers for holes were compared with 18 photoemission values from three groups, mostly of simple oxides on GaN. A change of insulator within one group's values was 0.63 eV off, against 1.03 eV for predicting no change, but among the metal oxides alone it was hardly better than predicting no change. Barriers for electrons failed the same check (1.6 eV off, no better than no change), and oxynitrides, the interface's own dipole and the other properties are unchecked.", "properties": {"barrier for holes": {"bar": "missed, with an error in a change of 0.63 eV, where 0.5 was allowed and predicting no change gives 1.03", "least_change_taken_as_resolved": "0.65 eV"}}, "failed": {"barrier for electrons": "an error in a change of 1.63 eV, against a bar of 0.50 and 1.60 for predicting no change"}}, "known_limit": "Against 12 measured cases on GaN and SiC, ten of this method's conduction edges were within about 0.8 eV, as often high as low. MgO's was about 3 eV too low, and that of an oxide of Al and Ti 1.5 eV too high. So a change in the barrier for electrons between insulators was no better than predicting none.", "caveats": ["By our own rule, a cell is partly crystallised if its cations' strongest Bragg peak is over half a perfect crystal's. Glassy ones have 0.15 to 0.4 of it, and some lie between.", "The hybrid's gaps of these glasses can miss those of real films by about 2 eV either way. Silica's is 9.9 eV against a measured 8.9 (Afanas'ev and Stesmans, 2000), and MgO's barriers on GaN are 2.3 eV for holes and 0.1 for electrons, against a measured 1.2 and 2.8 (Supardan and colleagues, 2019)."], "quench_ps": 13.8, "partly_crystallised": false, "strongest_bragg_peak_of_the_cations": 0.198, "barriers_ev": {"electrons": 1.001, "holes": 2.323}, "r2scan_gap_at_one_k_point_ev": 2.306, "largest_force_left_ev_angstrom": 0.079, "structure_from_learned_potential": {"lattice_angstrom": [[9.567, 5.524, 0.0], [-9.567, 5.524, 0.0], [0.0, 0.0, 48.468]], "sites_fractional": [["Ga", 0.0055, 0.4989, 0.5801], ["Ga", 0.1657, 0.8362, 0.5779], ["Ga", 0.0035, 0.0023, 0.5772], ["Ga", 0.1738, 0.3362, 0.5784], ["Ga", 0.3344, 0.6729, 0.5791], ["Ga", 0.3363, 0.1672, 0.5784], ["Ga", 0.5049, 0.5048, 0.579], ["Ga", 0.6731, 0.838, 0.5773], ["Ga", 0.5037, 0.0094, 0.5791], ["Ga", 0.6718, 0.3329, 0.5822], ["Ga", 0.8398, 0.6686, 0.578], ["Ga", 0.8354, 0.1671, 0.5766], ["N", 0.1657, 0.6689, 0.5656], ["N", 0.3331, 1.0, 0.5651], ["N", 0.1708, 0.1677, 0.565], ["N", 0.3385, 0.5072, 0.5661], ["N", 0.5052, 0.8404, 0.5667], ["N", 0.5049, 0.3356, 0.5672], ["N", 0.6729, 0.6696, 0.5652], ["N", 0.8378, 0.002, 0.5642], ["N", 0.6723, 0.1726, 0.5648], ["N", 0.8399, 0.5022, 0.5665], ["N", 0.9993, 0.8353, 0.5645], ["N", 0.0053, 0.3343, 0.5656], ["Ga", 0.1659, 0.6665, 0.5255], ["Ga", 0.3333, 0.9999, 0.5252], ["Ga", 0.1674, 0.1669, 0.525], ["Ga", 0.3342, 0.5012, 0.5256], ["Ga", 0.5005, 0.8347, 0.5258], ["Ga", 0.5016, 0.3337, 0.5262], ["Ga", 0.6677, 0.6669, 0.5251], ["Ga", 0.834, 0.0003, 0.5245], ["Ga", 0.6672, 0.1681, 0.5253], ["Ga", 0.8342, 0.4996, 0.526], ["Ga", 0.9996, 0.8333, 0.5247], ["Ga", 0.0009, 0.334, 0.5254], ["N", 0.0, 0.5, 0.5121], ["N", 0.1667, 0.8333, 0.5121], ["N", 0.0, 0.0, 0.5121], ["N", 0.1667, 0.3333, 0.5121], ["N", 0.3333, 0.6667, 0.5121], ["N", 0.3333, 0.1667, 0.5121], ["N", 0.5, 0.5, 0.5121], ["N", 0.6667, 0.8333, 0.5121], ["N", 0.5, 0.0, 0.5121], ["N", 0.6667, 0.3333, 0.5121], ["N", 0.8333, 0.6667, 0.5121], ["N", 0.8333, 0.1667, 0.5121], ["Ga", 0.0, 0.5, 0.4717], ["Ga", 0.1667, 0.8333, 0.4717], ["Ga", 0.0, 0.0, 0.4717], ["Ga", 0.1667, 0.3333, 0.4717], ["Ga", 0.3333, 0.6667, 0.4717], ["Ga", 0.3333, 0.1667, 0.4717], ["Ga", 0.5, 0.5, 0.4717], ["Ga", 0.6667, 0.8333, 0.4717], ["Ga", 0.5, 0.0, 0.4717], ["Ga", 0.6667, 0.3333, 0.4717], ["Ga", 0.8333, 0.6667, 0.4717], ["Ga", 0.8333, 0.1667, 0.4717], ["N", 0.1667, 0.6667, 0.4585], ["N", 0.3333, 1.0, 0.4585], ["N", 0.1667, 0.1667, 0.4585], ["N", 0.3333, 0.5, 0.4585], ["N", 0.5, 0.8333, 0.4585], ["N", 0.5, 0.3333, 0.4585], ["N", 0.6667, 0.6667, 0.4585], ["N", 0.8333, 1.0, 0.4585], ["N", 0.6667, 0.1667, 0.4585], ["N", 0.8333, 0.5, 0.4585], ["N", 0.0, 0.8333, 0.4585], ["N", 1.0, 0.3333, 0.4585], ["Ga", 0.1667, 0.6667, 0.4181], ["Ga", 0.3333, 1.0, 0.4181], ["Ga", 0.1667, 0.1667, 0.4181], ["Ga", 0.3333, 0.5, 0.4181], ["Ga", 0.5, 0.8333, 0.4181], ["Ga", 0.5, 0.3333, 0.4181], ["Ga", 0.6667, 0.6667, 0.4181], ["Ga", 0.8333, 1.0, 0.4181], ["Ga", 0.6667, 0.1667, 0.4181], ["Ga", 0.8333, 0.5, 0.4181], ["Ga", 0.0, 0.8333, 0.4181], ["Ga", 1.0, 0.3333, 0.4181], ["N", 0.0, 0.5, 0.4049], ["N", 0.1667, 0.8333, 0.4049], ["N", 0.0, 0.0, 0.4049], ["N", 0.1667, 0.3333, 0.4049], ["N", 0.3333, 0.6667, 0.4049], ["N", 0.3333, 0.1667, 0.4049], ["N", 0.5, 0.5, 0.4049], ["N", 0.6667, 0.8333, 0.4049], ["N", 0.5, 0.0, 0.4049], ["N", 0.6667, 0.3333, 0.4049], ["N", 0.8333, 0.6667, 0.4049], ["N", 0.8333, 0.1667, 0.4049], ["Ga", 0.0, 0.5, 0.3645], ["Ga", 0.1667, 0.8333, 0.3645], ["Ga", 0.0, 0.0, 0.3645], ["Ga", 0.1667, 0.3333, 0.3645], ["Ga", 0.3333, 0.6667, 0.3645], ["Ga", 0.3333, 0.1667, 0.3645], ["Ga", 0.5, 0.5, 0.3645], ["Ga", 0.6667, 0.8333, 0.3645], ["Ga", 0.5, 0.0, 0.3645], ["Ga", 0.6667, 0.3333, 0.3645], ["Ga", 0.8333, 0.6667, 0.3645], ["Ga", 0.8333, 0.1667, 0.3645], ["N", 0.1667, 0.6667, 0.3513], ["N", 0.3333, 1.0, 0.3513], ["N", 0.1667, 0.1667, 0.3513], ["N", 0.3333, 0.5, 0.3513], ["N", 0.5, 0.8333, 0.3513], ["N", 0.5, 0.3333, 0.3513], ["N", 0.6667, 0.6667, 0.3513], ["N", 0.8333, 1.0, 0.3513], ["N", 0.6667, 0.1667, 0.3513], ["N", 0.8333, 0.5, 0.3513], ["N", 0.0, 0.8333, 0.3513], ["N", 1.0, 0.3333, 0.3513], ["H", 0.3333, 1.0, 0.3303], ["H", 0.1667, 0.1667, 0.3303], ["H", 0.3333, 0.5, 0.3303], ["H", 0.5, 0.8333, 0.3303], ["H", 0.6667, 0.6667, 0.3303], ["H", 0.6667, 0.1667, 0.3303], ["H", 0.8333, 0.5, 0.3303], ["H", 0.0, 0.8333, 0.3303], ["H", 1.0, 0.3333, 0.3303], ["Ga", 0.9967, 0.5002, 0.0004], ["Ga", 0.1633, 0.8319, 0.0003], ["Ga", 0.9982, 0.0022, 0.9988], ["Ga", 0.1657, 0.3314, 0.9984], ["Ga", 0.3305, 0.6657, 0.0015], ["Ga", 0.3306, 0.1684, 0.9981], ["Ga", 0.4979, 0.4982, 0.0011], ["Ga", 0.6674, 0.8338, 0.9993], ["Ga", 0.5032, 0.0064, 0.0051], ["Ga", 0.6552, 0.3256, 0.0006], ["Ga", 0.8276, 0.665, 0.0032], ["Ga", 0.8327, 0.1715, 0.9971], ["N", 0.1635, 0.6674, 0.014], ["N", 0.3313, 0.9989, 0.0121], ["N", 0.1644, 0.1656, 0.0138], ["N", 0.3312, 0.4993, 0.0131], ["N", 0.5008, 0.8361, 0.0129], ["N", 0.4933, 0.3299, 0.0141], ["N", 0.6638, 0.6681, 0.0148], ["N", 0.8312, 0.0037, 0.0118], ["N", 0.6698, 0.1671, 0.0151], ["N", 0.8248, 0.4945, 0.0133], ["N", 0.9986, 0.8336, 0.013], ["N", 0.9997, 0.3349, 0.0121], ["Ga", 0.166, 0.6666, 0.0538], ["Ga", 0.3321, 0.0005, 0.0535], ["Ga", 0.1665, 0.1669, 0.0531], ["Ga", 0.3324, 0.4986, 0.0533], ["Ga", 0.5008, 0.833, 0.0538], ["Ga", 0.4987, 0.3324, 0.0536], ["Ga", 0.6659, 0.6669, 0.0542], ["Ga", 0.8335, 0.0013, 0.0524], ["Ga", 0.669, 0.1677, 0.0545], ["Ga", 0.8321, 0.4985, 0.0536], ["Ga", 0.0004, 0.8347, 0.0535], ["Ga", 0.0003, 0.3329, 0.0526], ["N", 0.0, 0.5, 0.0668], ["N", 0.1667, 0.8333, 0.0668], ["N", 0.0, 0.0, 0.0668], ["N", 0.1667, 0.3333, 0.0668], ["N", 0.3333, 0.6667, 0.0668], ["N", 0.3333, 0.1667, 0.0668], ["N", 0.5, 0.5, 0.0668], ["N", 0.6667, 0.8333, 0.0668], ["N", 0.5, 0.0, 0.0668], ["N", 0.6667, 0.3333, 0.0668], ["N", 0.8333, 0.6667, 0.0668], ["N", 0.8333, 0.1667, 0.0668], ["Ga", 0.0, 0.5, 0.1072], ["Ga", 0.1667, 0.8333, 0.1072], ["Ga", 0.0, 0.0, 0.1072], ["Ga", 0.1667, 0.3333, 0.1072], ["Ga", 0.3333, 0.6667, 0.1072], ["Ga", 0.3333, 0.1667, 0.1072], ["Ga", 0.5, 0.5, 0.1072], ["Ga", 0.6667, 0.8333, 0.1072], ["Ga", 0.5, 0.0, 0.1072], ["Ga", 0.6667, 0.3333, 0.1072], ["Ga", 0.8333, 0.6667, 0.1072], ["Ga", 0.8333, 0.1667, 0.1072], ["N", 0.1667, 0.6667, 0.1204], ["N", 0.3333, 1.0, 0.1204], ["N", 0.1667, 0.1667, 0.1204], ["N", 0.3333, 0.5, 0.1204], ["N", 0.5, 0.8333, 0.1204], ["N", 0.5, 0.3333, 0.1204], ["N", 0.6667, 0.6667, 0.1204], ["N", 0.8333, 1.0, 0.1204], ["N", 0.6667, 0.1667, 0.1204], ["N", 0.8333, 0.5, 0.1204], ["N", 0.0, 0.8333, 0.1204], ["N", 1.0, 0.3333, 0.1204], ["Ga", 0.1667, 0.6667, 0.1608], ["Ga", 0.3333, 1.0, 0.1608], ["Ga", 0.1667, 0.1667, 0.1608], ["Ga", 0.3333, 0.5, 0.1608], ["Ga", 0.5, 0.8333, 0.1608], ["Ga", 0.5, 0.3333, 0.1608], ["Ga", 0.6667, 0.6667, 0.1608], ["Ga", 0.8333, 1.0, 0.1608], ["Ga", 0.6667, 0.1667, 0.1608], ["Ga", 0.8333, 0.5, 0.1608], ["Ga", 0.0, 0.8333, 0.1608], ["Ga", 1.0, 0.3333, 0.1608], ["N", 0.0, 0.5, 0.174], ["N", 0.1667, 0.8333, 0.174], ["N", 0.0, 0.0, 0.174], ["N", 0.1667, 0.3333, 0.174], ["N", 0.3333, 0.6667, 0.174], ["N", 0.3333, 0.1667, 0.174], ["N", 0.5, 0.5, 0.174], ["N", 0.6667, 0.8333, 0.174], ["N", 0.5, 0.0, 0.174], ["N", 0.6667, 0.3333, 0.174], ["N", 0.8333, 0.6667, 0.174], ["N", 0.8333, 0.1667, 0.174], ["Ga", 0.0, 0.5, 0.2143], ["Ga", 0.1667, 0.8333, 0.2143], ["Ga", 0.0, 0.0, 0.2143], ["Ga", 0.1667, 0.3333, 0.2143], ["Ga", 0.3333, 0.6667, 0.2143], ["Ga", 0.3333, 0.1667, 0.2143], ["Ga", 0.5, 0.5, 0.2143], ["Ga", 0.6667, 0.8333, 0.2143], ["Ga", 0.5, 0.0, 0.2143], ["Ga", 0.6667, 0.3333, 0.2143], ["Ga", 0.8333, 0.6667, 0.2143], ["Ga", 0.8333, 0.1667, 0.2143], ["N", 0.1667, 0.6667, 0.2275], ["N", 0.3333, 1.0, 0.2275], ["N", 0.1667, 0.1667, 0.2275], ["N", 0.3333, 0.5, 0.2275], ["N", 0.5, 0.8333, 0.2275], ["N", 0.5, 0.3333, 0.2275], ["N", 0.6667, 0.6667, 0.2275], ["N", 0.8333, 1.0, 0.2275], ["N", 0.6667, 0.1667, 0.2275], ["N", 0.8333, 0.5, 0.2275], ["N", 0.0, 0.8333, 0.2275], ["N", 1.0, 0.3333, 0.2275], ["H", 0.3333, 1.0, 0.2486], ["H", 0.1667, 0.1667, 0.2486], ["H", 0.3333, 0.5, 0.2486], ["H", 0.5, 0.8333, 0.2486], ["H", 0.6667, 0.6667, 0.2486], ["H", 0.6667, 0.1667, 0.2486], ["H", 0.8333, 0.5, 0.2486], ["H", 0.0, 0.8333, 0.2486], ["H", 1.0, 0.3333, 0.2486], ["O", 0.0536, 0.4898, 0.6171], ["O", 0.8513, 0.4238, 0.8371], ["O", 0.5968, 0.102, 0.8247], ["O", 0.8305, 0.6752, 0.9637], ["O", 0.8117, 0.1393, 0.7183], ["Ge", 0.4231, 0.1148, 0.6384], ["O", 0.7431, 0.3244, 0.7927], ["O", 0.9825, 0.0624, 0.8518], ["O", 0.2316, 0.9663, 0.7039], ["O", 0.9387, 0.6721, 0.9139], ["O", 0.082, 0.1618, 0.7069], ["Ga", 0.4182, 0.6611, 0.8048], ["O", 0.0167, 0.1881, 0.6516], ["O", 0.0631, 0.6656, 0.8144], ["Ge", 0.1382, 0.0925, 0.8355], ["O", 0.953, 0.6692, 0.7148], ["Ge", 0.6812, 0.6821, 0.6303], ["Ge", 0.3051, 0.1758, 0.8937], ["Ge", 0.9693, 0.6556, 0.9484], ["O", 0.7023, 0.4946, 0.877], ["Ge", 0.0184, 0.7858, 0.6397], ["O", 0.4946, 0.9252, 0.8755], ["O", 0.9666, 0.4773, 0.885], ["O", 0.81, 0.1931, 0.8599], ["O", 0.3099, 0.4926, 0.8204], ["O", 0.9268, 0.0496, 0.759], ["O", 0.1689, 0.4882, 0.6616], ["O", 0.4538, 0.3257, 0.9058], ["Ge", 0.1583, 0.8166, 0.8355], ["Ge", 0.7225, 0.351, 0.6516], ["O", 0.2814, 0.1837, 0.8577], ["O", 0.16, 0.1489, 0.9125], ["Ge", 0.2881, 0.4868, 0.8555], ["Ge", 0.7674, 0.2447, 0.8259], ["O", 0.1293, 0.3399, 0.8654], ["O", 0.3379, 0.5723, 0.718], ["Ge", 0.4786, 0.0134, 0.9039], ["O", 0.5289, 0.9913, 0.6947], ["O", 0.8339, 0.2895, 0.6613], ["Ga", 0.6479, 0.9756, 0.7182], ["O", 0.5341, 0.8132, 0.8248], ["O", 0.54, 0.5422, 0.6159], ["O", 0.0453, 0.4819, 0.7068], ["Ge", 0.2816, 0.7651, 0.9439], ["Ge", 0.8942, 0.4983, 0.702], ["O", 0.1468, 0.8005, 0.9598], ["O", 0.7424, 0.5807, 0.8095], ["O", 0.3385, 0.0383, 0.8966], ["O", 0.2961, 0.6617, 0.7767], ["O", 0.94, 0.5398, 0.7731], ["Ge", 0.3559, 0.8928, 0.6862], ["Ge", 0.1572, 0.1567, 0.949], ["Ga", 0.0357, 0.2109, 0.7867], ["Ge", 0.6576, 0.6569, 0.9498], ["O", 0.8176, 0.1982, 0.9601], ["Ge", 0.2214, 0.5887, 0.6965], ["O", 0.3254, 0.9557, 0.6551], ["O", 0.1611, 0.1866, 0.8053], ["O", 0.717, 0.848, 0.6154], ["Ga", 0.9996, 0.3448, 0.6447], ["O", 0.667, 0.8074, 0.962], ["O", 0.0767, 0.681, 0.6549], ["Ga", 0.7598, 0.3988, 0.7573], ["O", 0.2994, 0.1437, 0.9615], ["O", 0.1668, 0.3109, 0.9612], ["Ga", 0.8001, 0.8317, 0.6812], ["O", 0.6384, 0.6374, 0.9143], ["O", 0.6395, 0.4678, 0.757], ["O", 0.3291, 0.7171, 0.6152], ["Ga", 0.4222, 0.6881, 0.7472], ["Ge", 0.7067, 0.243, 0.9431], ["Ge", 0.8333, 0.5024, 0.8984], ["O", 0.9852, 0.5236, 0.9634], ["O", 0.3282, 0.6709, 0.9644], ["Ge", 0.1142, 0.8107, 0.726], ["O", 0.0985, 0.9265, 0.8253], ["Ge", 0.1997, 0.6346, 0.6396], ["O", 0.0066, 0.0257, 0.6166], ["O", 0.6776, 0.6702, 0.6654], ["O", 0.2579, 0.6248, 0.8635], ["Ge", 0.9726, 0.1819, 0.7309], ["O", 0.3265, 0.7272, 0.6701], ["O", 0.1395, 0.8696, 0.614], ["O", 0.9881, 0.88, 0.6687], ["O", 0.641, 0.1524, 0.912], ["O", 0.1554, 0.8254, 0.7605], ["O", 0.2258, 0.1413, 0.6646], ["O", 0.5864, 0.2326, 0.9676], ["O", 0.5429, 0.2471, 0.6599], ["Ge", 0.6683, 0.6026, 0.7785], ["O", 0.8284, 0.1504, 0.6142], ["Ge", 0.9698, 0.2126, 0.8516], ["O", 0.3143, 0.1626, 0.6174], ["Ge", 0.4966, 0.9343, 0.8392], ["O", 0.537, 0.5015, 0.9646], ["O", 0.7331, 0.3979, 0.6169], ["Ge", 0.5545, 0.4925, 0.8922], ["O", 0.0052, 0.0105, 0.9614], ["O", 0.5217, 0.6295, 0.777], ["O", 0.022, 0.9177, 0.7253], ["O", 0.0596, 0.3128, 0.7555], ["O", 0.8528, 0.7005, 0.6195], ["Ga", 0.1341, 0.6731, 0.7784], ["Ge", 0.1233, 0.0383, 0.6928], ["O", 0.1876, 0.659, 0.9172], ["Ge", 0.1301, 0.6294, 0.8836], ["O", 0.8196, 0.762, 0.7694], ["Ge", 0.8708, 0.8835, 0.7442], ["O", 0.4316, 0.9187, 0.9352], ["O", 0.7735, 0.3632, 0.7224], ["O", 0.768, 0.4128, 0.9294], ["O", 0.9303, 0.2328, 0.8145], ["O", 0.8024, 0.5032, 0.6726], ["O", 0.5538, 0.8673, 0.7467], ["O", 0.2062, 0.3327, 0.6154], ["O", 0.4461, 0.5217, 0.8706], ["O", 0.3303, 0.8868, 0.8255], ["Ge", 0.1643, 0.1814, 0.634], ["O", 0.7557, 0.8552, 0.7165], ["Ge", 0.8591, 0.0385, 0.6343], ["Ge", 0.8614, 0.5171, 0.8074], ["O", 0.5204, 0.0987, 0.6119], ["O", 0.117, 0.7686, 0.8697], ["O", 0.7757, 0.9652, 0.6648], ["O", 0.2439, 0.7606, 0.7131]]}, "structure_after_r2scan": {"lattice_angstrom": [[9.567, 5.524, 0.0], [-9.567, 5.524, 0.0], [0.0, 0.0, 48.468]], "sites_fractional": [["Ga", 0.006, 0.4976, 0.5799], ["Ga", 0.1654, 0.8348, 0.5779], ["Ga", 0.0032, 0.0015, 0.5772], ["Ga", 0.1737, 0.3346, 0.5787], ["Ga", 0.3341, 0.6713, 0.5793], ["Ga", 0.3354, 0.1659, 0.5786], ["Ga", 0.5037, 0.5032, 0.579], ["Ga", 0.6726, 0.8366, 0.5774], ["Ga", 0.5026, 0.0065, 0.5793], ["Ga", 0.6729, 0.3346, 0.5811], ["Ga", 0.8399, 0.6682, 0.5781], ["Ga", 0.8348, 0.166, 0.5769], ["N", 0.1661, 0.668, 0.5656], ["N", 0.3332, 0.9994, 0.5653], ["N", 0.1706, 0.1665, 0.565], ["N", 0.3377, 0.5055, 0.5661], ["N", 0.5048, 0.8384, 0.5667], ["N", 0.504, 0.3344, 0.5671], ["N", 0.6728, 0.6686, 0.5653], ["N", 0.8374, 0.001, 0.5644], ["N", 0.6709, 0.1709, 0.5651], ["N", 0.8409, 0.5026, 0.5664], ["N", 0.9993, 0.8348, 0.5646], ["N", 0.0051, 0.3327, 0.5656], ["Ga", 0.166, 0.6665, 0.5255], ["Ga", 0.3333, 0.9999, 0.5253], ["Ga", 0.1674, 0.1668, 0.525], ["Ga", 0.334, 0.501, 0.5257], ["Ga", 0.5003, 0.8344, 0.5258], ["Ga", 0.5011, 0.3334, 0.5261], ["Ga", 0.6678, 0.6668, 0.5252], ["Ga", 0.834, 0.0002, 0.5246], ["Ga", 0.6669, 0.1677, 0.5254], ["Ga", 0.8345, 0.5001, 0.5259], ["Ga", 0.9996, 0.8333, 0.5247], ["Ga", 0.001, 0.3337, 0.5254], ["N", 0.0, 0.5, 0.5121], ["N", 0.1667, 0.8333, 0.5121], ["N", 0.0, 0.0, 0.5121], ["N", 0.1667, 0.3333, 0.5121], ["N", 0.3333, 0.6667, 0.5121], ["N", 0.3333, 0.1667, 0.5121], ["N", 0.5, 0.5, 0.5121], ["N", 0.6667, 0.8333, 0.5121], ["N", 0.5, 0.0, 0.5121], ["N", 0.6667, 0.3333, 0.5121], ["N", 0.8333, 0.6667, 0.5121], ["N", 0.8333, 0.1667, 0.5121], ["Ga", 0.0, 0.5, 0.4717], ["Ga", 0.1667, 0.8333, 0.4717], ["Ga", 0.0, 0.0, 0.4717], ["Ga", 0.1667, 0.3333, 0.4717], ["Ga", 0.3333, 0.6667, 0.4717], ["Ga", 0.3333, 0.1667, 0.4717], ["Ga", 0.5, 0.5, 0.4717], ["Ga", 0.6667, 0.8333, 0.4717], ["Ga", 0.5, 0.0, 0.4717], ["Ga", 0.6667, 0.3333, 0.4717], ["Ga", 0.8333, 0.6667, 0.4717], ["Ga", 0.8333, 0.1667, 0.4717], ["N", 0.1667, 0.6667, 0.4585], ["N", 0.3333, 1.0, 0.4585], ["N", 0.1667, 0.1667, 0.4585], ["N", 0.3333, 0.5, 0.4585], ["N", 0.5, 0.8333, 0.4585], ["N", 0.5, 0.3333, 0.4585], ["N", 0.6667, 0.6667, 0.4585], ["N", 0.8333, 1.0, 0.4585], ["N", 0.6667, 0.1667, 0.4585], ["N", 0.8333, 0.5, 0.4585], ["N", 0.0, 0.8333, 0.4585], ["N", 1.0, 0.3333, 0.4585], ["Ga", 0.1667, 0.6667, 0.4181], ["Ga", 0.3333, 1.0, 0.4181], ["Ga", 0.1667, 0.1667, 0.4181], ["Ga", 0.3333, 0.5, 0.4181], ["Ga", 0.5, 0.8333, 0.4181], ["Ga", 0.5, 0.3333, 0.4181], ["Ga", 0.6667, 0.6667, 0.4181], ["Ga", 0.8333, 1.0, 0.4181], ["Ga", 0.6667, 0.1667, 0.4181], ["Ga", 0.8333, 0.5, 0.4181], ["Ga", 0.0, 0.8333, 0.4181], ["Ga", 1.0, 0.3333, 0.4181], ["N", 0.0, 0.5, 0.4049], ["N", 0.1667, 0.8333, 0.4049], ["N", 0.0, 0.0, 0.4049], ["N", 0.1667, 0.3333, 0.4049], ["N", 0.3333, 0.6667, 0.4049], ["N", 0.3333, 0.1667, 0.4049], ["N", 0.5, 0.5, 0.4049], ["N", 0.6667, 0.8333, 0.4049], ["N", 0.5, 0.0, 0.4049], ["N", 0.6667, 0.3333, 0.4049], ["N", 0.8333, 0.6667, 0.4049], ["N", 0.8333, 0.1667, 0.4049], ["Ga", 0.0, 0.5, 0.3645], ["Ga", 0.1667, 0.8333, 0.3645], ["Ga", 0.0, 0.0, 0.3645], ["Ga", 0.1667, 0.3333, 0.3645], ["Ga", 0.3333, 0.6667, 0.3645], ["Ga", 0.3333, 0.1667, 0.3645], ["Ga", 0.5, 0.5, 0.3645], ["Ga", 0.6667, 0.8333, 0.3645], ["Ga", 0.5, 0.0, 0.3645], ["Ga", 0.6667, 0.3333, 0.3645], ["Ga", 0.8333, 0.6667, 0.3645], ["Ga", 0.8333, 0.1667, 0.3645], ["N", 0.1667, 0.6667, 0.3513], ["N", 0.3333, 1.0, 0.3513], ["N", 0.1667, 0.1667, 0.3513], ["N", 0.3333, 0.5, 0.3513], ["N", 0.5, 0.8333, 0.3513], ["N", 0.5, 0.3333, 0.3513], ["N", 0.6667, 0.6667, 0.3513], ["N", 0.8333, 1.0, 0.3513], ["N", 0.6667, 0.1667, 0.3513], ["N", 0.8333, 0.5, 0.3513], ["N", 0.0, 0.8333, 0.3513], ["N", 1.0, 0.3333, 0.3513], ["H", 0.3333, 1.0, 0.3303], ["H", 0.1667, 0.1667, 0.3303], ["H", 0.3333, 0.5, 0.3303], ["H", 0.5, 0.8333, 0.3303], ["H", 0.6667, 0.6667, 0.3303], ["H", 0.6667, 0.1667, 0.3303], ["H", 0.8333, 0.5, 0.3303], ["H", 0.0, 0.8333, 0.3303], ["H", 1.0, 0.3333, 0.3303], ["Ga", 0.9949, 0.4981, 0.0004], ["Ga", 0.1625, 0.8303, 0.0003], ["Ga", 0.997, 0.9996, 0.9993], ["Ga", 0.1656, 0.3305, 0.998], ["Ga", 0.3312, 0.6663, 0.0014], ["Ga", 0.3279, 0.1649, 0.9982], ["Ga", 0.4978, 0.4963, 0.0012], ["Ga", 0.6655, 0.8324, 0.9989], ["Ga", 0.5069, 0.0152, 0.0016], ["Ga", 0.6535, 0.3197, 0.0012], ["Ga", 0.8259, 0.6634, 0.0031], ["Ga", 0.8329, 0.169, 0.998], ["N", 0.1625, 0.6656, 0.0138], ["N", 0.3309, 0.9975, 0.0119], ["N", 0.1635, 0.1646, 0.0138], ["N", 0.3313, 0.4988, 0.0129], ["N", 0.5005, 0.8399, 0.0117], ["N", 0.4928, 0.3272, 0.0138], ["N", 0.6627, 0.6671, 0.0146], ["N", 0.8303, 0.0006, 0.012], ["N", 0.6733, 0.1677, 0.016], ["N", 0.8224, 0.4924, 0.0132], ["N", 0.9977, 0.8312, 0.0131], ["N", 0.0002, 0.3339, 0.012], ["Ga", 0.1659, 0.6665, 0.0538], ["Ga", 0.3329, 0.0002, 0.0532], ["Ga", 0.1665, 0.1669, 0.0532], ["Ga", 0.3323, 0.4986, 0.0532], ["Ga", 0.501, 0.8348, 0.053], ["Ga", 0.4986, 0.3321, 0.0536], ["Ga", 0.6658, 0.667, 0.0542], ["Ga", 0.833, 0.0008, 0.0526], ["Ga", 0.6686, 0.1669, 0.0549], ["Ga", 0.8316, 0.4982, 0.0536], ["Ga", 0.0003, 0.8343, 0.0536], ["Ga", 0.0002, 0.3327, 0.0526], ["N", 0.0, 0.5, 0.0668], ["N", 0.1667, 0.8333, 0.0668], ["N", 0.0, 0.0, 0.0668], ["N", 0.1667, 0.3333, 0.0668], ["N", 0.3333, 0.6667, 0.0668], ["N", 0.3333, 0.1667, 0.0668], ["N", 0.5, 0.5, 0.0668], ["N", 0.6667, 0.8333, 0.0668], ["N", 0.5, 0.0, 0.0668], ["N", 0.6667, 0.3333, 0.0668], ["N", 0.8333, 0.6667, 0.0668], ["N", 0.8333, 0.1667, 0.0668], ["Ga", 0.0, 0.5, 0.1072], ["Ga", 0.1667, 0.8333, 0.1072], ["Ga", 0.0, 0.0, 0.1072], ["Ga", 0.1667, 0.3333, 0.1072], ["Ga", 0.3333, 0.6667, 0.1072], ["Ga", 0.3333, 0.1667, 0.1072], ["Ga", 0.5, 0.5, 0.1072], ["Ga", 0.6667, 0.8333, 0.1072], ["Ga", 0.5, 0.0, 0.1072], ["Ga", 0.6667, 0.3333, 0.1072], ["Ga", 0.8333, 0.6667, 0.1072], ["Ga", 0.8333, 0.1667, 0.1072], ["N", 0.1667, 0.6667, 0.1204], ["N", 0.3333, 1.0, 0.1204], ["N", 0.1667, 0.1667, 0.1204], ["N", 0.3333, 0.5, 0.1204], ["N", 0.5, 0.8333, 0.1204], ["N", 0.5, 0.3333, 0.1204], ["N", 0.6667, 0.6667, 0.1204], ["N", 0.8333, 1.0, 0.1204], ["N", 0.6667, 0.1667, 0.1204], ["N", 0.8333, 0.5, 0.1204], ["N", 0.0, 0.8333, 0.1204], ["N", 1.0, 0.3333, 0.1204], ["Ga", 0.1667, 0.6667, 0.1608], ["Ga", 0.3333, 1.0, 0.1608], ["Ga", 0.1667, 0.1667, 0.1608], ["Ga", 0.3333, 0.5, 0.1608], ["Ga", 0.5, 0.8333, 0.1608], ["Ga", 0.5, 0.3333, 0.1608], ["Ga", 0.6667, 0.6667, 0.1608], ["Ga", 0.8333, 1.0, 0.1608], ["Ga", 0.6667, 0.1667, 0.1608], ["Ga", 0.8333, 0.5, 0.1608], ["Ga", 0.0, 0.8333, 0.1608], ["Ga", 1.0, 0.3333, 0.1608], ["N", 0.0, 0.5, 0.174], ["N", 0.1667, 0.8333, 0.174], ["N", 0.0, 0.0, 0.174], ["N", 0.1667, 0.3333, 0.174], ["N", 0.3333, 0.6667, 0.174], ["N", 0.3333, 0.1667, 0.174], ["N", 0.5, 0.5, 0.174], ["N", 0.6667, 0.8333, 0.174], ["N", 0.5, 0.0, 0.174], ["N", 0.6667, 0.3333, 0.174], ["N", 0.8333, 0.6667, 0.174], ["N", 0.8333, 0.1667, 0.174], ["Ga", 0.0, 0.5, 0.2143], ["Ga", 0.1667, 0.8333, 0.2143], ["Ga", 0.0, 0.0, 0.2143], ["Ga", 0.1667, 0.3333, 0.2143], ["Ga", 0.3333, 0.6667, 0.2143], ["Ga", 0.3333, 0.1667, 0.2143], ["Ga", 0.5, 0.5, 0.2143], ["Ga", 0.6667, 0.8333, 0.2143], ["Ga", 0.5, 0.0, 0.2143], ["Ga", 0.6667, 0.3333, 0.2143], ["Ga", 0.8333, 0.6667, 0.2143], ["Ga", 0.8333, 0.1667, 0.2143], ["N", 0.1667, 0.6667, 0.2275], ["N", 0.3333, 1.0, 0.2275], ["N", 0.1667, 0.1667, 0.2275], ["N", 0.3333, 0.5, 0.2275], ["N", 0.5, 0.8333, 0.2275], ["N", 0.5, 0.3333, 0.2275], ["N", 0.6667, 0.6667, 0.2275], ["N", 0.8333, 1.0, 0.2275], ["N", 0.6667, 0.1667, 0.2275], ["N", 0.8333, 0.5, 0.2275], ["N", 0.0, 0.8333, 0.2275], ["N", 1.0, 0.3333, 0.2275], ["H", 0.3333, 1.0, 0.2486], ["H", 0.1667, 0.1667, 0.2486], ["H", 0.3333, 0.5, 0.2486], ["H", 0.5, 0.8333, 0.2486], ["H", 0.6667, 0.6667, 0.2486], ["H", 0.6667, 0.1667, 0.2486], ["H", 0.8333, 0.5, 0.2486], ["H", 0.0, 0.8333, 0.2486], ["H", 1.0, 0.3333, 0.2486], ["O", 0.0509, 0.485, 0.617], ["O", 0.8321, 0.4033, 0.8361], ["O", 0.5802, 0.0802, 0.8222], ["O", 0.8261, 0.6731, 0.9636], ["O", 0.8003, 0.1269, 0.7195], ["Ge", 0.4186, 0.1008, 0.6385], ["O", 0.7269, 0.3056, 0.7912], ["O", 0.9664, 0.0453, 0.8512], ["O", 0.2224, 0.957, 0.7052], ["O", 0.9149, 0.6492, 0.9142], ["O", 0.0719, 0.1489, 0.7071], ["Ga", 0.3995, 0.639, 0.8043], ["O", 0.0169, 0.1849, 0.6513], ["O", 0.0467, 0.6475, 0.8144], ["Ge", 0.124, 0.0766, 0.8357], ["O", 0.9428, 0.6556, 0.7147], ["Ge", 0.6788, 0.6786, 0.6304], ["Ge", 0.2937, 0.1621, 0.8934], ["Ge", 0.9617, 0.6479, 0.9482], ["O", 0.6839, 0.4716, 0.878], ["Ge", 0.0154, 0.7778, 0.6399], ["O", 0.4868, 0.9096, 0.8737], ["O", 0.944, 0.4527, 0.8857], ["O", 0.7888, 0.1704, 0.858], ["O", 0.2857, 0.4739, 0.8206], ["O", 0.9175, 0.0378, 0.7592], ["O", 0.1639, 0.4795, 0.6615], ["O", 0.4366, 0.3127, 0.9069], ["Ge", 0.1432, 0.7963, 0.8359], ["Ge", 0.7163, 0.3417, 0.6511], ["O", 0.2664, 0.1739, 0.8578], ["O", 0.1486, 0.1301, 0.9127], ["Ge", 0.2699, 0.4665, 0.8559], ["Ge", 0.7505, 0.2251, 0.824], ["O", 0.1083, 0.3223, 0.8656], ["O", 0.3271, 0.5584, 0.7178], ["Ge", 0.4691, 0.9966, 0.9019], ["O", 0.5185, 0.9801, 0.6961], ["O", 0.8306, 0.2844, 0.6615], ["Ga", 0.6373, 0.962, 0.7192], ["O", 0.5182, 0.7903, 0.8241], ["O", 0.5375, 0.5394, 0.6159], ["O", 0.0363, 0.4699, 0.7064], ["Ge", 0.2675, 0.7482, 0.9431], ["Ge", 0.8861, 0.4868, 0.701], ["O", 0.1391, 0.7912, 0.9595], ["O", 0.7265, 0.5627, 0.8086], ["O", 0.3344, 0.0285, 0.8937], ["O", 0.2807, 0.6441, 0.7762], ["O", 0.9262, 0.523, 0.7726], ["Ge", 0.3463, 0.8819, 0.687], ["Ge", 0.1521, 0.1488, 0.9491], ["Ga", 0.0268, 0.1977, 0.7864], ["Ge", 0.6525, 0.6504, 0.9494], ["O", 0.8107, 0.1831, 0.9605], ["Ge", 0.2125, 0.5771, 0.6962], ["O", 0.314, 0.9468, 0.6565], ["O", 0.1487, 0.1689, 0.8052], ["O", 0.7169, 0.8457, 0.6155], ["Ga", 0.9942, 0.338, 0.6442], ["O", 0.6597, 0.8, 0.9616], ["O", 0.0717, 0.6718, 0.6552], ["Ga", 0.7472, 0.3834, 0.756], ["O", 0.2963, 0.1393, 0.9615], ["O", 0.1623, 0.3039, 0.9609], ["Ga", 0.7951, 0.8249, 0.6816], ["O", 0.6234, 0.6254, 0.914], ["O", 0.6311, 0.4575, 0.7552], ["O", 0.3284, 0.7079, 0.6157], ["Ga", 0.4093, 0.6725, 0.7471], ["Ge", 0.6919, 0.2163, 0.9436], ["Ge", 0.8116, 0.4769, 0.9], ["O", 0.9709, 0.5126, 0.9635], ["O", 0.3178, 0.6588, 0.9641], ["Ge", 0.1024, 0.7983, 0.7262], ["O", 0.0866, 0.9099, 0.8269], ["Ge", 0.197, 0.6278, 0.6397], ["O", 0.0074, 0.0212, 0.6166], ["O", 0.6716, 0.6651, 0.6654], ["O", 0.2449, 0.605, 0.8662], ["Ge", 0.9632, 0.1706, 0.7309], ["O", 0.3206, 0.719, 0.6705], ["O", 0.137, 0.8575, 0.6143], ["O", 0.9838, 0.8719, 0.6686], ["O", 0.6321, 0.1289, 0.912], ["O", 0.1399, 0.8094, 0.7609], ["O", 0.221, 0.1345, 0.6652], ["O", 0.5694, 0.1896, 0.97], ["O", 0.5378, 0.236, 0.6597], ["Ge", 0.6541, 0.587, 0.7776], ["O", 0.833, 0.15, 0.6145], ["Ge", 0.9513, 0.1941, 0.8509], ["O", 0.313, 0.153, 0.6177], ["Ge", 0.4828, 0.9144, 0.8375], ["O", 0.5356, 0.4946, 0.9647], ["O", 0.7265, 0.3875, 0.6165], ["Ge", 0.5392, 0.4776, 0.8925], ["O", 0.0016, 0.0032, 0.9619], ["O", 0.5038, 0.6077, 0.7767], ["O", 0.007, 0.902, 0.725], ["O", 0.0521, 0.3015, 0.7555], ["O", 0.8501, 0.6956, 0.6197], ["Ga", 0.1192, 0.6563, 0.7782], ["Ge", 0.1164, 0.0283, 0.6929], ["O", 0.157, 0.6367, 0.9185], ["Ge", 0.1086, 0.6042, 0.8841], ["O", 0.8029, 0.7507, 0.7697], ["Ge", 0.8587, 0.8716, 0.7443], ["O", 0.4152, 0.8977, 0.9325], ["O", 0.7637, 0.3507, 0.7211], ["O", 0.742, 0.3858, 0.9309], ["O", 0.918, 0.2186, 0.8136], ["O", 0.7947, 0.4951, 0.6717], ["O", 0.5419, 0.8513, 0.7474], ["O", 0.2103, 0.3279, 0.6153], ["O", 0.4306, 0.5012, 0.8698], ["O", 0.3134, 0.8622, 0.825], ["Ge", 0.1645, 0.1767, 0.6343], ["O", 0.7439, 0.8447, 0.7165], ["Ge", 0.8602, 0.0341, 0.6343], ["Ge", 0.8451, 0.499, 0.8066], ["O", 0.5151, 0.0717, 0.6141], ["O", 0.1, 0.7454, 0.87], ["O", 0.7777, 0.9618, 0.6649], ["O", 0.2323, 0.7482, 0.7133]]}, "definitions": "The barrier for holes is the channel's valence edge less the insulator's, and that for electrons is the insulator's conduction edge less the channel's. By our own rule, the glass's valence edge passes over one filled level for every 20 anions, which in oxides usually puts it 0.2 to 0.7 eV under the highest, and with nitrogen can put it further. Its conduction edge passes over up to as many empty levels that are spread over fewer than ten atoms.", "run_times": ["r²SCAN and HSE06 on the channel's crystal (4 atoms): 11 s on 16 vCPUs (Intel Xeon).", "melt, quench and vibrations of the glass with PET-MAD, 6 runs (116 atoms): 2,028 to 2,430 s each on 4 vCPUs (AMD EPYC).", "r²SCAN relaxation of the glass in the DFT code, 6 runs (116 atoms): 195 to 806 s each on 16 vCPUs (Intel Xeon).", "levels of the glass in the DFT code, once with HSE06 and twice with dielectric-dependent PBE0, 6 runs (116 atoms): 543 to 929 s each on 16 vCPUs (AMD EPYC, Intel Xeon).", "melt and quench of the insulator on the channel with PET-MAD, 10 runs (293 atoms): 1,124 to 2,746 s each on 16 vCPUs (AMD EPYC).", "r²SCAN relaxation of the stack in the DFT code, 10 runs (383 atoms): 387 to 707 s each on 16 vCPUs (Intel Xeon)."]}